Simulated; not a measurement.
{"formula": "La2SnSe", "space_group": "Cmcm", "property": "Mössbauer parameters", "of": {"nucleus": "119Sn"}, "method": {"name": "r²SCAN+rVV10", "program": "dft", "known_error": "In our tests its isomer shifts missed 27 measured ones by 0.12 mm/s on average, and its splittings were typically a quarter off, and too large for tin(II)."}, "notes": ["The parameters are for atoms at rest. Velocities are for the γ ray of 23.87 keV. The splitting has the sign of eQVzz, for the excited level's tabulated quadrupole moment Q of −132 mb (Stone, IAEA, INDC(NDS)-0833, 2021).", "The isomer shift is against CaSnO₃ or SnO₂, from the density at the nucleus by a straight line that is fitted to the measured shifts of 27 sites. How well it ranks similar crystals hasn't been tested.", "Spin–orbit coupling is left out, which can move the gradients at and beside Sn. In our tests it moved some heavy elements' by next to nothing, and Bi's in Bi₂Se₃ by over half."], "structure": {"cell": {"a": 4.518, "b": 24.175, "c": 4.424}, "sites": [["La", "4c", 0, 0.0677, 0.25], ["La", "4c", 0, 0.3151, 0.25], ["Sn", "4c", 0, 0.455, 0.25], ["Se", "4c", 0, 0.191, 0.25]], "relaxed_in": "r²SCAN+rVV10", "starting_structure": "a calculated one from the Alexandria database"}, "values": {"sites": {"Sn": {"isomer_shift_mm_per_s": 1.97, "quadrupole_splitting_mm_per_s": 1.42, "Vzz_1e21_V_per_m2": -16.8, "asymmetry": 0.34, "Vzz_axis": "along a"}}}, "ground_state": {"method": "r²SCAN+rVV10", "program": "dft", "energy_above_hull_meV_per_atom": 35, "magnetic_order": "none"}, "notes_on_the_results": {"notes": ["By Löwdin's projections, Sn's valence shell holds 1.35 s and 2.92 p electrons, of which the p orbital along the axis of Vzz holds 1.10 electrons, and the two across it 0.91 each on average. These counts move charge from anions to cations, so they compare only between sites with like neighbours, and to about 0.03 electron. In our tests an imbalance of under 0.2 electron followed the gradient poorly. In a few test crystals an s electron was worth about +3.6 mm/s of shift, and a p electron −0.4.", "The remaining notes are on the crystal's structure and ground state.", "Another structure of this formula, one from Alexandria in space group I4_1/amd, lies 23 meV per atom below the crystal."]}, "run_times": {"this_property": ["r²SCAN+rVV10 single point with electric field gradients, 2 runs (8 atoms): 12 s (800 k-points) and 23 s (1,800 k-points) on 16 vCPUs (AMD EPYC).", "r²SCAN+rVV10 single point (8 atoms, 432 k-points): 14 s on 16 vCPUs (AMD EPYC).", "Together these used 13 vCPU-minutes."]}}